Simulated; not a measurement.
{"formula": "LaCoNiSi2", "space_group": "I-4m2", "property": "magnetic ground state among collinear orders", "method": {"name": "r²SCAN", "program": "dft", "known_error": "On metals of V to Ni other than oxides and halides in our tests, it told rightly whether a magnet has a net moment or is an antiferromagnet in 82 of 96, made strong magnets' net moments 14% too large on average, and gave moments to 13 of 22 that have no magnetic order. Its competing phases and elements may have used one too. Put on one zero, their energies agreed within 0.13 meV per atom in nine of ten, but about one magnetic run in fifty ended in another state."}, "notes": ["The moments are spins alone, and a site's is that within a sphere whose radius is about 0.4 of its atom's shortest bond.", "The polarisation is averaged over about 0.1 eV.", "Moments that are too large can reverse the polarisation's sign, as they do in iron.", "In our tests r²SCAN made most magnetic metals' net moments too large, a few by over half. A weak moment can be several times too large, and even a large one may not be real."], "caution": "Some of these results are doubtful; see the notes after them.", "values": {"magnetic_order": "ferromagnetic", "kind_of_order_is_decided_in_this_method": true, "net_moment_μB_per_formula_unit": 1.53, "magnetisation_T": 0.22, "site_moments_μB": {"Co": 1.23, "Ni": 0.32}, "spin_polarisation_at_fermi_level_percent": 4, "list_of_orders": [{"order": "parallel spins", "energy_meV_per_magnetic_atom": 0}, {"order": "spins opposed in none of the Co–Co pairs at 4.08 Å and half at 5.68 Å", "energy_meV_per_magnetic_atom": 8.3}, {"order": "spins opposed in none of the Co–Co pairs at 4.08 Å and all at 5.68 Å", "energy_meV_per_magnetic_atom": 14.7}, {"order": "spins opposed in all of the Co–Co pairs at 4.08 Å and half at 5.68 Å", "energy_meV_per_magnetic_atom": 15.9}]}, "structure": {"cell": {"a": 4.078, "c": 9.798}, "sites": [["La", "2a", 0, 0, 0], ["Co", "2c", 0, 0.5, 0.25], ["Ni", "2d", 0, 0.5, 0.75], ["Si", "4e", 0, 0, 0.3646]], "relaxed_in": "r²SCAN", "starting_structure": "a calculated one from the Alexandria database"}, "ground_state": {"method": "r²SCAN", "program": "dft", "energy_above_hull_meV_per_atom": 0}, "notes_on_the_results": {"notes": ["By their coarse meshes of k-points, the list's energies can be several meV off.", "This is the lowest state found from six collinear starts. The list's distances and energies, per Co, are from rougher runs with fewer k-points, on the structure relaxed from parallel spins. With the two compared states relaxed and with the full k-points, the best other state of short period lies 17.2 meV per Co higher. An order that turns over less often, as with two layers up and two down, lies closer to parallel spins, at +12.9 meV per Co with the full k-points, but isn't counted as the best other state. The list leaves out further states, from +102 up."]}}